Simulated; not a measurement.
{"formula": "NiGeF6", "space_group": "R-3", "property": "infrared spectrum", "method": {"name": "r²SCAN+U (U = 2.4 eV on Ni), from the harmonic vibrations at Γ and the Born charges, with those charges from Berry phases, and with the electronic permittivity in HSE06", "program": "dft", "known_error": "In our tests of r²SCAN on 200 measured infrared and Raman lines of 41 crystals, half of the frequencies were within 1.6% and nine in ten within 7%, soft ones worst, but no intensity was compared with a measurement; none of those tests was on a magnet."}, "notes": ["In our tests HSE06's electronic permittivity was 5% below the measured one in MnO, and 7 to 25% below PBEsol+U's in four oxides.", "By symmetry, the optical modes are 3Ag + 3Eg, seen in Raman spectra alone; and 4Au + 4Eu, seen in infrared spectra alone.", "Only a few kinds of bond are examined in naming a mode's motion, so it may also stretch others.", "The lines are at their harmonic, transverse frequencies. Stability away from Γ wasn't calculated. Intensities are areas, averaged over directions and for a mole of the formula as it's written. A relative one has the largest as 100, and is null where symmetry forbids the line. Brackets give the direction of the field that is absorbed. Only the main shares of the kinetic energy are given.", "The remaining notes are on the crystal's structure and ground state.", "In our tests on five chlorides and bromides, the gap in r²SCAN with a U was up to 1.5 eV too narrow. We have tested no fluoride, whose gap may be several eV too narrow.", "r²SCAN+U can choose the wrong magnetic order, or give one to a crystal that really has none."], "values": {"infrared_active_lines": 8, "strongest_line_cm-1": 601, "its_intensity_km_per_mol": 744, "total_intensity_km_per_mol": 2031, "highest_polar_longitudinal_frequency_cm-1": 699, "lines": [{"frequency_cm-1": 145, "symmetry": "Eg", "relative_intensity": null, "raman_active": true, "kinetic_energy": "F 100%"}, {"frequency_cm-1": 200, "symmetry": "Eu (⊥ c)", "relative_intensity": 10, "raman_active": false, "kinetic_energy": "F 80%, Ni 19%"}, {"frequency_cm-1": 209, "symmetry": "Au (∥ c)", "relative_intensity": 13, "raman_active": false, "kinetic_energy": "F 54%, Ni 45%"}, {"frequency_cm-1": 224, "symmetry": "Ag", "relative_intensity": null, "raman_active": true, "kinetic_energy": "F 100%"}, {"frequency_cm-1": 244, "symmetry": "Eu (⊥ c)", "relative_intensity": 21, "raman_active": false, "kinetic_energy": "F 44%, Ni 38%, Ge 19%"}, {"frequency_cm-1": 283, "symmetry": "Au (∥ c)", "relative_intensity": 22, "raman_active": false, "kinetic_energy": "F 80%, Ge 18%"}, {"frequency_cm-1": 329, "symmetry": "Ag", "relative_intensity": null, "raman_active": true, "kinetic_energy": "F 100%"}, {"frequency_cm-1": 352, "symmetry": "Eg", "relative_intensity": null, "raman_active": true, "kinetic_energy": "F 100%"}, {"frequency_cm-1": 360, "symmetry": "Au (∥ c)", "relative_intensity": 0, "raman_active": false, "kinetic_energy": "F 40%, Ge 31%, Ni 28%"}, {"frequency_cm-1": 375, "symmetry": "Eu (⊥ c)", "relative_intensity": 46, "raman_active": false, "kinetic_energy": "F 48%, Ge 34%, Ni 19%"}, {"frequency_cm-1": 484, "symmetry": "Eg", "relative_intensity": null, "raman_active": true, "kinetic_energy": "F 100%", "motion": "stretches Ge–F"}, {"frequency_cm-1": 598, "symmetry": "Au (∥ c)", "relative_intensity": 61, "raman_active": false, "kinetic_energy": "F 79%, Ge 21%", "motion": "stretches Ge–F"}, {"frequency_cm-1": 601, "symmetry": "Eu (⊥ c)", "relative_intensity": 100, "raman_active": false, "kinetic_energy": "F 82%, Ge 17%", "motion": "stretches Ge–F"}, {"frequency_cm-1": 663, "symmetry": "Ag", "relative_intensity": null, "raman_active": true, "kinetic_energy": "F 100%", "motion": "stretches Ge–F"}]}, "structure": {"cell": {"a": 4.914, "c": 13.203}, "sites": [["Ni", "3a", 0, 0, 0], ["Ge", "3b", 0, 0, 0.5], ["F", "18f", 0.0212, 0.382, 0.2454]], "relaxed_in": "r²SCAN+U (U = 2.4 eV on Ni)", "starting_structure": "a calculated one, made by putting other elements into a structure from the Materials Project or the Crystallography Open Database and relaxing it with the learned potential PET-OMat"}, "ground_state": {"method": "r²SCAN+U", "program": "dft", "energy_above_hull_meV_per_atom": 0, "magnetic_order": "antiferromagnetic"}, "notes_on_the_results": {"notes": ["The Born charges, as means over directions and each element's atoms, are 2.26 for Ni, 3.84 for Ge and −1.02 for F. A line's dipole needn't follow from the mean Born charges, since their principal values run from −1.71 to −0.64 for F."]}, "run_times": {"this_property": ["r²SCAN+U finite-difference Γ-point phonons with their ground state (16 atoms, 50 k-points, spin-polarised): 2.2 min on 16 vCPUs (Intel Xeon).", "r²SCAN+U single point with Berry-phase polarisation (16 atoms, 5×5×5 k-mesh, spin-polarised): 15 s on 4 vCPUs (Intel Xeon).", "r²SCAN+U single point with Berry-phase polarisation, 8 runs (16 atoms, 5×5×5 k-mesh, spin-polarised): 25 to 40 s each on 16 vCPUs (Intel Xeon), summing to 4.3 min.", "HSE06 single point (16 atoms, 16 k-points, spin-polarised): 20 s on 16 vCPUs (Intel Xeon).", "HSE06 DFPT permittivity and Born charges with their ground state (16 atoms, 16 k-points, further k-points of its own for the field's response, spin-polarised): 2.2 min on 16 vCPUs (Intel Xeon).", "Together these used 2.4 vCPU-hours."]}}